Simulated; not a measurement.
{"formula": "Sc6MgNi2", "space_group": "Immm", "property": "electric field gradients and quadrupole couplings", "method": {"name": "r²SCAN", "program": "our DFT code", "known_error": "In our tests on 74 crystals, 83 quadrupole couplings of various elements lay typically 10% from the measured ones, and within 25% four times in five, though small ones can be far off."}, "notes": ["The gradients are for atoms at rest. Vzz is the tensor's principal value of largest size. A coupling is the size of eQVzz/h, for the isotope's tabulated quadrupole moment Q (Stone, IAEA, INDC(NDS)-0833, 2021). A site's number counts its element's sites in the structure's order."], "caution": "Some of these results are doubtful; see the notes after them.", "values": {"sites": {"Sc1": {"Vzz_1e21_V_per_m2": 1.22, "asymmetry": 0.98, "isotope": "45Sc", "quadrupole_coupling_size_MHz": 6.46, "highest_NQR_line_MHz": 1.24}, "Sc2": {"Vzz_1e21_V_per_m2": 0.69, "asymmetry": 0.61, "Vzz_axis": "along b", "isotope": "45Sc", "quadrupole_coupling_size_MHz": 3.68, "highest_NQR_line_MHz": 0.757}, "Sc3": {"Vzz_1e21_V_per_m2": -2.94, "asymmetry": 0.06, "Vzz_axis": "towards a neighbouring Ni", "isotope": "45Sc", "quadrupole_coupling_size_MHz": 15.6, "highest_NQR_line_MHz": 3.35}, "Mg1": {"Vzz_1e21_V_per_m2": -0.78, "asymmetry": 0.49, "isotope": "25Mg", "quadrupole_coupling_size_MHz": 3.73, "highest_NQR_line_MHz": 1.07}, "Mg2": {"Vzz_1e21_V_per_m2": 0.35, "asymmetry": 0.72, "isotope": "25Mg", "quadrupole_coupling_size_MHz": 1.69, "highest_NQR_line_MHz": 0.468}, "Ni1": {"Vzz_1e21_V_per_m2": 8.79, "asymmetry": 0.18, "isotope": "61Ni", "quadrupole_coupling_size_MHz": 34.4, "highest_NQR_line_MHz": 17.3}, "Ni2": {"Vzz_1e21_V_per_m2": -4.43, "asymmetry": 0.76, "isotope": "61Ni", "quadrupole_coupling_size_MHz": 17.4, "highest_NQR_line_MHz": 9.47}}}, "structure": {"cell": {"a": 8.807, "b": 8.989, "c": 9.4}, "sites": [["Sc", "8l", 0, 0.2101, 0.2336], ["Sc", "8m", 0.3005, 0, 0.3207], ["Sc", "8n", 0.2891, 0.1862, 0], ["Mg", "2a", 0, 0, 0], ["Mg", "2c", 0.5, 0.5, 0], ["Ni", "4g", 0, 0.3521, 0], ["Ni", "4j", 0.5, 0, 0.1248]], "relaxed_in": "r²SCAN", "starting_structure": "a calculated one from the Alexandria database"}, "ground_state": {"method": "r²SCAN", "program": "our DFT code", "energy_above_hull_meV_per_atom": 26, "magnetic_order": "none"}, "notes_on_the_results": {"notes": ["The gradient at Ni1 and Ni2 is less sure than the known error says. In our repeats of gradients over 0.3 × 10²¹ V/m² that passed our other checks, our DFT code's and VASP's sizes differed by over a quarter at 17 of 48 sites of Ni and 12 of 44 of Ir, against 4% of all others.", "At Mg1, Mg2, Ni1 and Ni2, a coarser mesh of k-points may change the gradient by up to a quarter, or by 0.04 × 10²¹ V/m² where it is small.", "Where the asymmetry is near 1, Vzz's sign and axis say little."]}, "run_times": {"this_property": ["Our DFT code, r²SCAN single point with electric field gradients, 2 runs (18 atoms): 20 s (256 k-points) and 27 s (500 k-points) on 16 vCPUs (AMD EPYC)."]}}